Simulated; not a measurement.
{"guest": "O", "face": "tetragonal MoSi₂(110)", "about": "O on the face and between the atoms under it. That bears on whether it gathers at the face of a growing film of MoSi2, or is buried in it. The face was cut from the crystal with a = 3.22, c = 7.87 Å, with Mo and Si outermost.", "coverage": "5 O atoms in the cell, or 9.3 on each nm². One goes under the face while the others stay on their sites.", "method": "Plane-wave PAW DFT in VASP 6.6.1, with its usual datasets at 450 eV. rev-vdW-DF2 made the structures, from the proposals of the learned potential PET-MAD. RPBE, BEEF-vdW and r²SCAN+rVV10 are single points on those, with all lengths scaled to each one's own lattice. The face is an ideal one, in a small cell with no other defect, and energies are electronic unless they say otherwise. The slab is Mo18Si36, 11.4 Å thick with its lowest 18 atoms held, in a cell of 0.54 nm² by 24.9 Å. Its k-mesh is 3×3 for structures and 5×5 for energies, which are extrapolated from a Gaussian smearing of 0.2 eV, and have a dipole correction. The slab's runs have no spin, and each state was tested for a magnet from one start in rev-vdW-DF2. Against rev-vdW-DF2's, lengths are +0.5% in RPBE, +0.0% in BEEF-vdW, -0.5% in r²SCAN+rVV10. A depth is measured from the surface that a ball of radius 4 Å traces as it rolls over the film's nuclei. An atom is on the face where that is negative, shallow down to 2.15 Å, and deep from there to 4.3 Å.", "search": "PET-MAD relaxed 64 layers on the lone atom's sites, and DFT 3 of them. The layer is the lowest whose atoms all stay apart and on the face. It was then lowered by 1 move of a single atom to a better site on the face. The atom that goes under is PET-MAD's most weakly bound, among those whose removal moves no other by over 0.9 Å, if there are any. PET-MAD relaxed 480 starts of that atom, on the face and under it, and found 115 minima that leave the other atoms on their sites. DFT relaxed the lowest few of each zone. A zone's state is the lowest that ended there. Any structure in which whole planes of the film had slid was set aside, even if lower, since these values are for the unfaulted film. PET-MAD then tried 96 bands between near minima, and 48 pushes of the atom. A top is the highest saddle that DFT converged on the lowest route that was found between two states, and was followed down on both sides. A route may begin at any site on the face whose depth is less than −0.8 Å, since moves along the face are taken to be easier. A lower state or route may exist, and a hop this near the face needn't have the bulk's barrier. Last, as a test, each buried state with a film atom over 0.6 Å off its clean site was shaken at random, by about 0.08 Å an atom, and relaxed again. One such shake can miss an unstable state.", "known_errors": ["Our check against measurements, mostly quoted ones, had only lone atoms in pure metals, with no halogen and only two on a lattice site. It added the interstitials' zero-point energies. For the deepest H's energy against the enthalpy of solution in the bulk, in 14 cases (H), rev-vdW-DF2 was off by a mean 0.11 eV (24% of their mean size), and by 21% in the changes between them, which met our mark. The first figure is 42% in RPBE, 52% in BEEF-vdW and 23% in r²SCAN+rVV10. For the face's state against the deepest, beside the enthalpy of segregation, in 15 cases (C, S, Si and H), rev-vdW-DF2 was off by a mean 0.29 eV (23% of their mean size), and by 56% in the changes between them, which missed our mark. The first figure is 25% in RPBE, 25% in BEEF-vdW and 30% in r²SCAN+rVV10. Those on a lattice site were off by 0.70 eV (50%) and 0.75 eV (79%), against measurements that we had marked beforehand as weak.", "For the barriers against measured ones, most of which are of diffusion in the bulk and were set beside the inner hop's, in 15 cases (C, H, N and O), rev-vdW-DF2 was off by a mean 0.24 eV (18% of their mean size), and by 34% in the changes between them, which missed our mark. The first figure is 17% in RPBE, 19% in BEEF-vdW and 19% in r²SCAN+rVV10.", "In random samples, the differences between a case's states and tops moved by a mean 0.01 eV (1% of their mean size) and at most 0.10 eV, in 174 cases, with two more k-points each way in rev-vdW-DF2. Lone atoms' formation energies then moved by a mean 0.01 eV (1% of their mean size) and at most 0.14 eV, in 171 cases. The Bader charges' grid wasn't tested.", "Our DFT code, a second code with its own datasets, differed on the energies between states and tops by a mean 0.02 eV (1% of their mean size) and at most 0.14 eV, in 122 cases, and in r²SCAN+rVV10 by a mean 0.02 eV (1% of their mean size) and at most 0.15 eV, in 122 cases. It didn't repeat the formation energies.", "On lattice sites, a larger slab moved those differences in rev-vdW-DF2 by a mean 0.11 eV (13% of their mean size) and at most 0.53 eV, in 18 cases, and the formation energies by a mean 0.09 eV (5% of their mean size) and at most 0.59 eV, in 20 cases.", "Between the atoms, a larger slab moved those differences in rev-vdW-DF2 by a mean 0.08 eV (4% of their mean size) and at most 0.37 eV, in 9 cases, and the formation energies by a mean 0.05 eV (4% of their mean size) and at most 0.20 eV, in 9 cases.", "With three times the starts, on the same potential, 1 of 119 states and 1 of 15 tops were new or over 0.05 eV lower."], "states": {"on the face": {"mean_formation_energy_eV": {"from": "H2O less H2, in the gas", "rev-vdW-DF2": -0.83, "RPBE": -0.39, "BEEF-vdW": -0.66, "r²SCAN+rVV10": -0.85, "range": "0.46 eV, 67% of their mean size", "signs": "agree"}, "in_rev-vdW-DF2": {"depth_Å": -1.15, "height_over_the_clean_face's_outermost_atoms_Å": 0.94, "nearest_neighbours_Å": {"Si": [1.72, 1.78], "Mo": [2.08]}, "nearest_other_guest_Å": 2.54, "bader_charge_e": -1.5, "largest_move_of_a_film_atom_Å": 0.45, "strain_energy_of_the_film_without_its_guests_on_the_structures_mesh_eV": 1.45, "wavenumbers_cm-1": "420 474 602", "it_and_its_neighbours_Å": "O 0.00 0.00 0.94; Si 1.22 1.05 0.33; Si -0.08 -1.56 0.09; Mo -1.51 0.85 -0.21; O 0.85 2.45 1.29; O -2.80 -0.19 1.23; O 0.10 -4.36 1.21; O 2.53 0.21 1.06"}}, "shallow": {"energy_over_that_on_the_face_eV": {"rev-vdW-DF2": 0.81, "RPBE": 0.99, "BEEF-vdW": 0.74, "r²SCAN+rVV10": 0.78, "range": "0.25 eV, 30% of their mean size", "signs": "agree"}, "in_rev-vdW-DF2": {"depth_Å": 1.05, "height_over_the_clean_face's_outermost_atoms_Å": -0.42, "nearest_neighbours_Å": {"Si": [1.66]}, "nearest_other_guest_Å": 2.49, "bader_charge_e": -1.42, "largest_move_of_a_film_atom_Å": 1.45, "strain_energy_of_the_film_without_its_guests_on_the_structures_mesh_eV": 3.51, "wavenumbers_cm-1": "260 326 720", "it_and_its_neighbours_Å": "O 0.00 0.00 -0.42; Si 0.43 0.13 1.17; O -2.24 1.89 1.40; O 1.72 -0.87 1.41; O 0.72 1.76 1.41; O -1.03 -0.43 1.80"}}, "deep": {"energy_over_that_on_the_face_eV": {"rev-vdW-DF2": 3.09, "RPBE": 3.2, "BEEF-vdW": 3.13, "r²SCAN+rVV10": 3.28, "range": "0.19 eV, 6% of their mean size", "signs": "agree"}, "in_rev-vdW-DF2": {"depth_Å": 2.55, "height_over_the_clean_face's_outermost_atoms_Å": -2.38, "nearest_neighbours_Å": {"Si": [1.68, 1.85]}, "nearest_other_guest_Å": 3.97, "bader_charge_e": -1.56, "largest_move_of_a_film_atom_Å": 1.15, "strain_energy_of_the_film_without_its_guests_on_the_structures_mesh_eV": 3.33, "wavenumbers_cm-1": "284 375 644", "it_and_its_neighbours_Å": "O 0.00 0.00 -2.38; Si -1.20 -0.41 -1.28; Si 1.85 0.07 -2.25; O -3.30 0.56 1.37; O 0.88 -1.95 1.31; O -0.07 0.67 1.53; O -1.81 -1.62 1.42"}}}, "barriers": {"rates": "By transition-state theory for one atom, at kT/h over the highest in free energy of the top and the two states, with no tunnelling or count of equivalent paths. Only that atom vibrates, harmonically and as in rev-vdW-DF2, with modes under 50 cm⁻¹ raised to that. At a top it has the two modes across its own motion.", "°C": [200, 300, 400], "from the face to the shallow state": {"route": "PET-MAD's route has 7 saddles, of which DFT tried the highest 4. DFT tried the tops of 3 routes.", "methods_in_which_the_top_lies_under_a_state_so_that_the_barrier_is_only_the_rise": ["RPBE"], "inward": {"barrier_eV": {"rev-vdW-DF2": 1.23, "RPBE": 0.99, "BEEF-vdW": 0.88, "r²SCAN+rVV10": 1.13, "range": "0.35 eV, 33% of their mean size"}, "rev-vdW-DF2_zero_point_change_to_the_top_eV": -0.03, "rev-vdW-DF2_prefactor_at_300_°C_per_s": "9.1e+12", "log10_rate_constant_per_s": {"rev-vdW-DF2": [0.1, 2.4, 4.0], "RPBE": [2.8, 4.7, 6.0], "BEEF-vdW": [3.9, 5.5, 6.7], "r²SCAN+rVV10": [1.2, 3.3, 4.7], "range": [3.8, 3.1, 2.7]}}, "outward": {"no_single_barrier_or_rate": "In rev-vdW-DF2 on the structures' mesh, the route passes a minimum 0.63 eV under this state, at a depth of 0.4 Å, from which it has to climb 1.03 eV. That minimum would hold the atom, and the top's height wouldn't give the time that this way takes.", "top_over_this_state_eV": {"rev-vdW-DF2": 0.42, "RPBE": -0.1, "BEEF-vdW": 0.14, "r²SCAN+rVV10": 0.35, "range": "0.52 eV, 206% of their mean size"}}, "top_in_rev-vdW-DF2": {"depth_Å": -1.0, "height_over_the_clean_face's_outermost_atoms_Å": 1.17, "nearest_neighbours_Å": {"Si": [1.68], "Mo": [2.0]}, "nearest_other_guest_Å": 2.6, "bader_charge_e": -1.37, "largest_move_of_a_film_atom_Å": 1.9, "strain_energy_of_the_film_without_its_guests_on_the_structures_mesh_eV": 3.58, "wavenumbers_cm-1": "341 661", "it_and_its_neighbours_Å": "O 0.00 0.00 1.17; Si 0.04 1.66 1.36; Mo 1.13 -1.08 -0.07; O -1.58 2.20 1.41; O 3.63 0.97 1.73; O -1.10 -3.28 1.42; O 1.08 1.79 2.72"}, "minima_on_its_two_sides_in_rev-vdW-DF2": {"outer": {"is": "with a further guest on another site", "depth_Å": -0.9, "eV_against_the_top_on_the_structures_mesh": -0.39}, "inner": {"is": "with one of the film's atoms moved by over 1.5 Å", "depth_Å": -0.97, "eV_against_the_top_on_the_structures_mesh": -0.13}}}, "from the shallow state to the deep state": {"route": "PET-MAD's route has 5 saddles, of which DFT tried the highest 2. DFT tried the tops of 2 routes.", "inward": {"no_single_barrier_or_rate": "On PET-MAD the route passes a minimum 0.7 eV under this state, at a depth of 0.4 Å, from which it has to climb 3.6 eV. If it is that deep, it would hold the atom, and the top's height wouldn't give the time that this way takes.", "top_over_this_state_eV": {"rev-vdW-DF2": 2.65, "RPBE": 2.54, "BEEF-vdW": 2.74, "r²SCAN+rVV10": 2.88, "range": "0.34 eV, 13% of their mean size"}}, "outward": {"no_single_barrier_or_rate": "On PET-MAD the route passes a minimum 3.3 eV under this state, at a depth of 0.4 Å, from which it has to climb 0.7 eV. If it is that deep, it would hold the atom, and the top's height wouldn't give the time that this way takes.", "top_over_this_state_eV": {"rev-vdW-DF2": 0.37, "RPBE": 0.32, "BEEF-vdW": 0.35, "r²SCAN+rVV10": 0.38, "range": "0.06 eV, 17% of their mean size"}}, "top_in_rev-vdW-DF2": {"depth_Å": 2.14, "height_over_the_clean_face's_outermost_atoms_Å": -1.93, "nearest_neighbours_Å": {"Si": [1.68, 1.77], "Mo": [2.07]}, "nearest_other_guest_Å": 3.62, "bader_charge_e": -1.56, "largest_move_of_a_film_atom_Å": 1.32, "strain_energy_of_the_film_without_its_guests_on_the_structures_mesh_eV": 3.76, "wavenumbers_cm-1": "445 688", "it_and_its_neighbours_Å": "O 0.00 0.00 -1.93; Si -1.47 -0.17 -1.14; Si 1.66 0.52 -2.30; Mo 0.29 -2.00 -2.41; O -3.54 1.01 1.39; O 0.61 -1.48 1.31; O -0.30 1.05 1.63; O -2.16 -1.21 1.66"}, "minima_on_its_two_sides_in_rev-vdW-DF2": {"outer": {"is": "with one of the film's atoms moved by over 1.5 Å", "depth_Å": 0.78, "eV_against_the_top_on_the_structures_mesh": -1.4}, "inner": {"is": "deep", "depth_Å": 2.55, "eV_against_the_top_on_the_structures_mesh": -0.36}}}}, "doubts": ["Some of these results are doubtful; see the notes after them."], "notes_on_the_results": {"doubts": ["The shallow state isn't the lowest that was found. A structure with one of the film's atoms moved by over 1.5 Å lies 0.63 eV lower, in rev-vdW-DF2 on the structures' mesh, and such structures weren't sought for themselves.", "The top before the shallow state has a whole plane of the film shifted sideways by 0.3 Å, so its energy may depend on the slab's size."]}, "run_times": ["rev-vdW-DF2 single points on a crystal at several volumes in VASP (3 atoms): 444 s on 16 vCPUs (AMD EPYC).", "RPBE single points on a crystal at several volumes in VASP (3 atoms): 72 s on 16 vCPUs (AMD EPYC).", "BEEF-vdW single points on a crystal at several volumes in VASP (3 atoms): 454 s on 16 vCPUs (AMD EPYC).", "r²SCAN+rVV10 single points on a crystal at several volumes in VASP (3 atoms): 568 s on 16 vCPUs (AMD EPYC).", "a search with the learned potential PET-MAD, 11 runs (54 to 59 atoms): 22 to 5,344 s each on 16 vCPUs (AMD EPYC, Intel Xeon).", "rev-vdW-DF2 relaxation of a slab in VASP, with the learned potential PET-MAD choosing the steps, 26 runs (54 to 59 atoms): 353 to 2,285 s each on 16 vCPUs (AMD EPYC, Intel Xeon).", "rev-vdW-DF2 single point on a slab in VASP, with Bader's charges by critic2, 10 runs (54 to 59 atoms): 416 to 783 s each on 16 vCPUs (AMD EPYC, Intel Xeon).", "RPBE, BEEF-vdW and r²SCAN+rVV10 single points on a slab in VASP, 6 runs (54 to 59 atoms): 2,159 to 3,726 s each on 16 vCPUs (AMD EPYC, Intel Xeon).", "rev-vdW-DF2 test for spin in VASP (54 atoms): 5,185 s on 16 vCPUs (AMD EPYC).", "rev-vdW-DF2 test for spin, force constants of a guest, and single point without it in VASP, 5 runs (59 atoms): 1,793 to 2,711 s each on 16 vCPUs (AMD EPYC).", "rev-vdW-DF2 search for a saddle in VASP, with the learned potential PET-MAD choosing the steps, 13 runs (59 atoms): 876 to 1,705 s each on 16 vCPUs (AMD EPYC, Intel Xeon).", "rev-vdW-DF2 relaxations from a saddle's two sides in VASP, with the learned potential PET-MAD choosing the steps, 2 runs (59 atoms): 2,310 to 2,888 s each on 16 vCPUs (AMD EPYC, Intel Xeon).", "rev-vdW-DF2 band between two minima in VASP, with the learned potential PET-MAD choosing the steps (59 atoms): 2,583 s on 32 vCPUs (AMD EPYC).", "rev-vdW-DF2 relaxation of a molecule, and its single points in four functionals, in VASP, 2 runs (2 to 3 atoms): 132 to 209 s each on 16 vCPUs (AMD EPYC)."]}